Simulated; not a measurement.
{"reaction": "[Hf(SMe)4]2 → 2 Hf(SMe)4", "what": "Splitting the dimer of tetrakis(methanethiolato)hafnium, in the gas", "ligands": {"SMe": "methanethiolato"}, "about": "Each species is calculated as one uncharged molecule in vacuum, in its lowest form found, whatever its form in a real solid, liquid or vapour. Molecules are chosen to fill series, and some have never been made.", "series": ["Splitting the dimer of M(SMe)4, in the gas", "Splitting the dimer of HfZ4, in the gas"], "method": {"program": "The DFT code, in Gaussian basis sets, with all electrons and scalar relativity (X2C).", "structures": "Shapes, conformers and spins were searched with the learned potential OrbMol-v2. The lowest few of each spin were then relaxed in PBE0-D3(BJ), which also gave the harmonic vibrations. That used x2c-TZVPPall on C and H, and the energies' basis on other atoms.", "energies": "Single points on those structures, each with a search for lower electronic states, in x2c-TZVPPall (quadruple zeta from K on) with added diffuse functions, and with no counterpoise correction. Open shells are unrestricted, and so is a singlet where that lowers it. Each species has the spin that is lowest in ωB97M-V, which is the main method. ωB97M(2) is a double hybrid.", "thermal_terms": "An ideal gas at 1 bar, of rigid rotors with PBE0-D3(BJ)'s unscaled harmonic vibrations. The entropy of modes under about 100 cm⁻¹ is damped by Grimme's formula. Only one conformer counts, so entropies and free energies of floppy molecules are rough. All the methods share these terms, and the spin–orbit shift.", "charges_and_bond_orders": "Intrinsic charges and spin populations come from the DFT code's own form of intrinsic atomic orbitals, and bond orders are Wiberg–Mayer indices in similar orbitals.", "spin_orbit_coupling": "Its shift is that of self-consistent two-component PBE0, in a triple-zeta basis with spin–orbit core potentials on heavy atoms. A light degenerate radical has its first-order lowering instead, and a free F, Cl or Br atom has its hydride's shift plus that lowering (an atom's from the DFT code's built-in PBE atom)."}, "check_against_measurements": "This reaction counts as unchecked, as the check had too few cases like it. On 20 measured enthalpies of splitting dimers (halides of Li, Na, K, Al, Ga, In, Sn and Fe, and Al2Me6), ωB97M-V is off by a mean of 5 kJ/mol (3.1%), and passes the marks that were set beforehand.", "check_of_the_search": "Of 139 random reactions that were searched again, with 2.5 times the effort and other random starts, 0 of 263 species and 2 of 32 saddles came out over 4 kJ/mol lower. The largest fall in a barrier was 41 kJ/mol (13%). The reaction enthalpies moved by a mean of 0.1 kJ/mol (0.04%). That leaves out 1 whose repeat hadn't ended.", "products_less_reactants": {"enthalpy_at_298_K_kJ_per_mol": {"ωB97M-V": 178.8, "PBE0-D3(BJ)": 187.5, "r²SCAN-D4": 158.8, "ωB97M(2)": 192.6}, "agreement": "The 4 values agree on its sign. They span 34 kJ/mol, or 19% of ωB97M-V's.", "its_parts_kJ_per_mol": {"ωB97M-V electronic energy": 186.8, "spin–orbit shift": -0.5, "PBE0-D3(BJ) zero-point energy": -11.3, "heating to 298 K": 3.8}, "PBE0-D3(BJ)_entropy_at_298_K_J_per_mol_K": 244, "ωB97M-V_Gibbs_energy_at_1_bar_kJ_per_mol": {"298 K": 106, "500 K": 62, "700 K": 21}, "D3(BJ)_dispersion's_part_of_PBE0's_value_kJ_per_mol": 62.4}, "ceilings_on_the_rate": {"method": "A rough ceiling, as no path was searched: the equilibrium constant, times the rate at which the two products would rejoin if every collision of hard spheres 5 Å across did so, and at most kT/h. A barrier to rejoining, a change of spin or the need to line up makes the real rate lower, perhaps by powers of ten. It's the forward rate alone, in the high-pressure limit, so a small molecule at a reactor's pressure can be far slower, and a surface far faster. The rates aren't checked against measurements, and an error of 10 kJ/mol changes one 8-fold at 300 °C. The methods share their entropies, whose error can be tenfold too, and isn't in the spread.", "200 °C": {"log10_of_the_rate_per_s": {"ωB97M-V": 1.7, "PBE0-D3(BJ)": 0.7, "r²SCAN-D4": 3.9, "ωB97M(2)": 0.1}, "spread_across_methods_in_powers_of_ten": 3.7, "in_ωB97M-V": {"set_by": "the products' parting", "ΔH_kJ_per_mol": 176, "log10_of_the_prefactor_of_exp(−ΔH/RT)_per_s": 21.1}}, "300 °C": {"log10_of_the_rate_per_s": {"ωB97M-V": 4.8, "PBE0-D3(BJ)": 4.1, "r²SCAN-D4": 6.7, "ωB97M(2)": 3.6}, "spread_across_methods_in_powers_of_ten": 3.1, "in_ωB97M-V": {"set_by": "the products' parting", "ΔH_kJ_per_mol": 175, "log10_of_the_prefactor_of_exp(−ΔH/RT)_per_s": 20.8}}, "400 °C": {"log10_of_the_rate_per_s": {"ωB97M-V": 7.0, "PBE0-D3(BJ)": 6.3, "r²SCAN-D4": 8.6, "ωB97M(2)": 6.0}, "spread_across_methods_in_powers_of_ten": 2.6, "in_ωB97M-V": {"set_by": "the products' parting", "ΔH_kJ_per_mol": 173, "log10_of_the_prefactor_of_exp(−ΔH/RT)_per_s": 20.5}}}, "species": [{"species": "[Hf(SMe)4]2", "name": "tetrakis(methanethiolato)hafnium dimer", "formula": "C8H24Hf2S8", "spin": "singlet", "starts_relaxed": {"by the learned potential": 96, "by DFT, until clearly higher": 4}, "in_PBE0-D3(BJ)": {"bonds_to_the_centre": [{"ligand": "SMe", "count": 1, "binds": "bridging", "distances_Å": {"Hf–S": [2.517, 2.801]}, "sum_of_those_bonds'_orders": 1.12, "ligand's_intrinsic_charge_e": -0.18}, {"ligand": "SMe", "count": 1, "binds": "bridging", "distances_Å": {"Hf–S": [2.467, 2.732]}, "sum_of_those_bonds'_orders": 1.27, "ligand's_intrinsic_charge_e": -0.12}, {"ligand": "SMe", "count": 1, "distances_Å": {"Hf–S": 2.416}, "bond_order": 1.08, "relaxed_force_constant_N_per_m": 190, "ligand's_intrinsic_charge_e": -0.25}, {"ligand": "SMe", "count": 1, "distances_Å": {"Hf–S": 2.399}, "bond_order": 1.03, "relaxed_force_constant_N_per_m": 215, "ligand's_intrinsic_charge_e": -0.2}, {"ligand": "SMe", "count": 3, "distances_Å": {"Hf–S": 2.437}, "bond_order": 1.02, "relaxed_force_constant_N_per_m": 179, "ligand's_intrinsic_charge_e": -0.29}, {"ligand": "SMe", "count": 1, "binds": "bridging", "distances_Å": {"Hf–S": [2.628, 2.633]}, "sum_of_those_bonds'_orders": 1.05, "ligand's_intrinsic_charge_e": -0.23}], "angles_degrees": {"S–Hf–S": [75, 77, 93, 94, 98, 100, 120, 137, 166]}, "distance_between_the_centres_Å": 3.489, "bond_order_between_the_centres": 0.06, "centre's_charge_e": {"intrinsic": 0.9, "Bader": 2.2}, "dipole_moment_D": 2.01, "highest_filled_level_eV": -6.63, "orbital_gap_eV": 4.55, "zero_point_energy_kJ_per_mol": 824.3, "entropy_at_298_K_J_per_mol_K": 901, "strongest_harmonic_infrared_bands_[cm⁻¹,km/mol]": [[335, 67], [344, 168], [373, 63], [1459, 53], [3067, 131]], "atoms_Å": "Hf 0.000 0.000 0.000; C -2.470 -1.182 -2.429; S -2.301 -0.048 -1.019; H -1.840 -2.060 -2.313; H -3.513 -1.489 -2.471; H -2.201 -0.637 -3.333; C -1.013 1.114 3.309; S -0.653 -0.379 2.348; H -0.295 1.888 3.049; H -2.027 1.438 3.083; H -0.932 0.853 4.362; C -1.620 3.027 0.281; S 0.079 2.414 0.052; H -2.205 2.385 0.938; H -1.561 4.025 0.710; H -2.113 3.075 -0.688; C 1.371 -0.561 -2.321; S 2.240 -0.455 -0.728; H 1.796 0.154 -3.021; H 0.285 -0.309 -2.274; H 1.421 -1.574 -2.714; Hf -2.836 -1.601 1.250; C -4.224 -3.801 3.556; S -2.737 -2.764 3.389; H -4.299 -4.510 2.734; H -5.119 -3.183 3.568; H -4.148 -4.340 4.499; C 0.368 -3.477 1.167; S -0.694 -2.534 0.037; H 0.050 -4.518 1.143; H 0.281 -3.095 2.181; H 1.396 -3.392 0.819; C -3.534 -4.606 -0.074; S -4.415 -3.018 0.067; H -2.960 -4.824 0.827; H -2.856 -4.581 -0.925; H -4.275 -5.390 -0.223; C -5.087 0.059 3.185; S -4.257 0.352 1.587; H -5.705 0.930 3.398; H -5.728 -0.819 3.123; H -4.361 -0.082 3.982"}}, {"species": "Hf(SMe)4", "name": "tetrakis(methanethiolato)hafnium", "formula": "C4H12HfS4", "spin": "singlet", "starts_relaxed": {"by the learned potential": 32, "by DFT, until clearly higher": 3}, "in_PBE0-D3(BJ)": {"bonds_to_the_centre": [{"ligand": "SMe", "count": 4, "distances_Å": {"Hf–S": 2.4}, "bond_order": 1.06, "relaxed_force_constant_N_per_m": 202, "ligand's_intrinsic_charge_e": -0.24}], "angles_degrees": {"S–Hf–S": [108, 109, 111]}, "centre's_charge_e": {"intrinsic": 0.96, "Bader": 2.18}, "dipole_moment_D": 0.05, "highest_filled_level_eV": -6.95, "orbital_gap_eV": 5.17, "zero_point_energy_kJ_per_mol": 406.5, "entropy_at_298_K_J_per_mol_K": 573, "strongest_harmonic_infrared_bands_[cm⁻¹,km/mol]": [[375, 206], [979, 21], [1362, 22], [3034, 26], [3126, 64]], "atoms_Å": "Hf 0.000 0.000 0.000; C 2.679 0.580 -1.390; S 1.010 0.451 -2.130; H 3.327 -0.150 -1.871; H 2.690 0.382 -0.313; H 3.061 1.586 -1.552; C -0.111 -1.974 2.384; S 0.978 -1.994 0.913; H -0.727 -2.871 2.378; H 0.514 -1.955 3.274; H -0.773 -1.104 2.415; C -2.150 -1.690 -1.429; S -2.366 -0.253 -0.317; H -2.613 -2.562 -0.973; H -2.628 -1.465 -2.380; H -1.099 -1.926 -1.627; C -0.440 3.022 0.449; S 0.373 1.801 1.543; H -0.871 2.574 -0.451; H -1.244 3.498 1.006; H 0.293 3.765 0.141"}}], "notes_on_the_results": {"remarks": ["The dimer is bridged by 3 SMe."]}, "run_times": ["search over shapes, conformers and spins, with the learned potential OrbMol-v2, 2 runs (21 to 42 atoms): 190 to 1,970 s each on 4 vCPUs (AMD EPYC).", "PBE0-D3(BJ) relaxations and vibrations, in the DFT code (42 atoms): 1,432 s on 32 vCPUs (AMD EPYC).", "single points in four functionals, with PBE0's charges and bond orders, in the DFT code (42 atoms): 345 s on 32 vCPUs (AMD EPYC).", "PBE0-D3(BJ) relaxations and vibrations, in the DFT code (21 atoms): 766 s on 16 vCPUs (AMD EPYC).", "single points in four functionals, with PBE0's charges and bond orders, in the DFT code (21 atoms): 142 s on 16 vCPUs (AMD EPYC).", "PBE0 single points without and with spin–orbit coupling, in the DFT code (42 atoms): 73 s on 16 vCPUs (AMD EPYC).", "PBE0 single points without and with spin–orbit coupling, in the DFT code (21 atoms): 46 s on 8 vCPUs (AMD EPYC)."]}